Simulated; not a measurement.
{"formula": "C12H13N5O5", "space_group": "P2_1", "property": "relaxed structure and formation energy", "method": {"name": "r²SCAN+rVV10", "program": "dft", "known_error": "On molecular and organic crystals with hydrogen in our tests, none with a Hubbard U, it put 14 formation energies 0.1 eV per atom below their measured enthalpies, and made volumes 5% too small, on average. Its competing phases and elements may have used any of our builds. Put on one zero, their energies agreed within 0.13 meV per atom in nine of ten, but about one magnetic run in fifty ended in another state."}, "notes": ["The hull is built from a list of measured and predicted phases of these elements, in the same method. Most of those were relaxed by a learned potential and then loosely by DFT, which in a few left the potential's cell as it was.", "The formation energy leaves out zero-point energy, which matters with so much hydrogen, and in our tests those of compounds rich in N–H bonds lay 0.06 to 0.19 eV per atom below their measured enthalpies.", "The cohesive energy is relative to free atoms, and not to free molecules.", "An organic compound can lie far above the hull and still keep, since its bonds change only over high barriers.", "The groups are judged by their atoms' distances, and leave out bonds to metals.", "A label such as C1 counts that element's sites, in the structure's order.", "The formation energy is relative to graphite, H₂ molecules, O₂ molecules and N₂ molecules.", "Our list of phases has no other structure of this formula, so none was compared.", "In a crystal of molecules, the gap in r²SCAN+rVV10 was typically 35 to 45% narrower than by G₀W₀ in our tests."], "structure": {"cell": {"a": 6.862, "b": 14.864, "c": 6.926, "beta": 118.55}, "sites": [["C", "2a", 0.0128, 0, 0.3262], ["C", "2a", 0.008, 0.716, 0.5919], ["C", "2a", 0.0287, 0.7676, 0.3076], ["C", "2a", 0.044, 0.5254, 0.8909], ["C", "2a", 0.1101, 0.067, 0.0618], ["C", "2a", 0.1477, 0.8358, 0.1004], ["C", "2a", 0.1489, 0.4533, 0.6258], ["C", "2a", 0.2306, 0.0182, 0.4954], ["C", "2a", 0.2315, 0.7764, 0.4991], ["C", "2a", 0.3232, 0.0825, 0.2314], ["C", "2a", 0.3858, 0.0588, 0.4471], ["C", "2a", 0.4057, 0.8194, 0.4833], ["H", "2a", 0.0648, 0.1876, 0.3139], ["H", "2a", 0.0615, 0.0852, 0.8934], ["H", "2a", 0.1291, 0.8617, 0.9462], ["H", "2a", 0.1536, 0.9686, 0.6975], ["H", "2a", 0.2769, 0.2102, 0.7317], ["H", "2a", 0.2819, 0.3729, 0.3818], ["H", "2a", 0.3304, 0.4762, -0.0072], ["H", "2a", 0.3441, 0.3127, 0.201], ["H", "2a", 0.3836, 0.7066, 0.9555], ["H", "2a", 0.4441, 0.1134, 0.1936], ["H", "2a", 0.4182, 0.6212, 0.1019], ["H", "2a", 0.4713, 0.883, 0.2534], ["H", "2a", 0.4468, 0.5692, 0.4222], ["O", "2a", 0.0928, 0.4338, 0.4273], ["O", "2a", 0.2493, 0.5107, 0.0571], ["O", "2a", 0.2905, 0.996, 0.7041], ["O", "2a", 0.3376, 0.433, 0.7854], ["O", "2a", 0.4618, 0.6837, 0.1075], ["N", "2a", 0.0197, 0.2951, 0.896], ["N", "2a", 0.1108, 0.2282, 0.6292], ["N", "2a", 0.2156, 0.7435, 0.6763], ["N", "2a", 0.349, 0.8492, 0.2766], ["N", "2a", 0.392, 0.3336, 0.3565]], "relaxed_in": "r²SCAN+rVV10", "before_relaxation": {"source": "a measured one from the Crystallography Open Database", "space_group": "P2_1", "cell": {"a": 6.954, "b": 15.216, "c": 7.019, "beta": 118.59}, "sites": [["C", "2a", 0.0066, 0, 0.3271], ["C", "2a", 0.0132, 0.7171, 0.5814], ["C", "2a", 0.0333, 0.7699, 0.3019], ["C", "2a", 0.0475, 0.5276, 0.8832], ["C", "2a", 0.1046, 0.0688, 0.0716], ["C", "2a", 0.1529, 0.8375, 0.1019], ["C", "2a", 0.1538, 0.4527, 0.6266], ["C", "2a", 0.2225, 0.0163, 0.4959], ["C", "2a", 0.2321, 0.7789, 0.4918], ["C", "2a", 0.3147, 0.083, 0.2388], ["C", "2a", 0.3772, 0.0574, 0.4494], ["C", "2a", 0.4058, 0.8212, 0.4792], ["H", "2a", 0.0464, 0.1912, 0.3351], ["H", "2a", 0.0649, 0.087, 0.9281], ["H", "2a", 0.1338, 0.8593, 0.9671], ["H", "2a", 0.175, 0.9726, 0.7102], ["H", "2a", 0.2424, 0.2139, 0.7215], ["H", "2a", 0.2986, 0.3635, 0.3814], ["H", "2a", 0.3396, 0.5014, 0.0048], ["H", "2a", 0.3614, 0.3163, 0.2276], ["H", "2a", 0.374, 0.702, 0.975], ["H", "2a", 0.4187, 0.1111, 0.208], ["H", "2a", 0.443, 0.6315, 0.108], ["H", "2a", 0.449, 0.8788, 0.2563], ["H", "2a", 0.4775, 0.5673, 0.4385], ["O", "2a", 0.0982, 0.4319, 0.4302], ["O", "2a", 0.2536, 0.5151, 0.0526], ["O", "2a", 0.2829, 0.9939, 0.7033], ["O", "2a", 0.3392, 0.434, 0.7848], ["O", "2a", 0.4704, 0.6859, 0.1005], ["N", "2a", 0.0157, 0.2982, 0.9001], ["N", "2a", 0.1054, 0.2293, 0.6366], ["N", "2a", 0.2192, 0.7446, 0.6679], ["N", "2a", 0.3496, 0.8501, 0.2753], ["N", "2a", 0.3961, 0.3352, 0.3586]]}}, "values": {"formation_energy_eV_per_atom": -0.384, "energy_above_hull_meV_per_atom": 157, "cohesive_energy_eV_per_atom": 4.99, "band_gap_eV": 3.15, "gap_is_direct": false, "least_direct_gap_eV": 3.24, "density_g_per_cm3": 1.64, "volume_Å3_per_atom": 8.86, "magnetic_order": "none", "covalent_groups_of_non_metals_per_formula_unit": {"C7H5O4": 1, "C5H6N5": 1, "H2O": 1}, "dimensions_of_bonding": 0, "is_polar": true, "nearest_neighbours_Å": {"H–O": 0.97, "H–N": 1.01, "C–H": 1.08, "C–O": 1.27, "C–N": 1.31, "C–C": 1.39}, "neighbours": {"C1": "3 C (1 at 1.41, 1 at 1.42 and 1 at 1.48 Å)", "C2 and C6": "1 H at 1.08 Å and 2 N at 1.31 to 1.36 Å (N–C–N 113 to 125°)", "C3 and C12": "2 N at 1.32 to 1.36 Å and 1 C at 1.40 to 1.41 Å", "C4 and C8": "1 O at 1.34 Å and 2 C at 1.39 to 1.42 Å", "C5, C10 and C11": "1 H at 1.08 Å and 2 C at 1.39 to 1.40 Å (C–C–C 119 to 122°)", "C7": "2 O at 1.27 Å (123° apart) and 1 C at 1.48 Å", "C9": "1 N at 1.37 Å and 2 C at 1.40 and 1.41 Å", "H1, H2, H3, H10 and H13": "1 C at 1.08 Å", "H4 and H7": "1 O at 1.00 Å, facing 1 O at 1.57 to 1.60 Å (O–H···O 150 to 153°)", "H5, H6 and H12": "1 N at 1.03 to 1.05 Å, facing 1 O at 1.64 to 1.73 Å (N–H···O 177 to 179°)", "H8": "1 N at 1.01 Å, facing 1 N at 2.23 Å (N–H···N 135°)", "H9": "1 O at 0.99 Å, facing 1 N at 1.80 Å (O–H···N 174°)", "H11": "1 O at 0.97 Å, facing 1 O at 1.95 Å (O–H···O 164°)", "O1 and O4": "1 C at 1.27 Å", "O2 and O3": "1 H at 1.00 Å and 1 C at 1.34 Å", "O5": "2 H at 0.97 and 0.99 Å (107° apart)", "N1 and N3": "2 C at 1.31 to 1.37 Å (104 to 112° apart)", "N2 and N4": "1 H at 1.05 Å and 2 C at 1.35 to 1.36 Å (C–N–C 107 to 124°)", "N5": "2 H at 1.01 and 1.03 Å (117° apart) and 1 C at 1.32 Å"}, "lowest_mixture_of_other_formulas": [{"formula": "NH4CH2O2N", "space_group": "Ibam", "share_of_atoms": 0.55, "formation_energy_eV_per_atom": -0.731, "structure_is_from": "the Materials Project"}, {"formula": "C", "share_of_atoms": 0.279}, {"formula": "NH4HCO3", "space_group": "Pccn", "share_of_atoms": 0.143, "formation_energy_eV_per_atom": -0.965, "structure_is_from": "the Materials Project"}, {"formula": "N2", "space_group": "P4_2/mnm", "share_of_atoms": 0.029, "formation_energy_eV_per_atom": -0.047, "structure_is_from": "the Materials Project"}], "energy_above_that_mixture_meV_per_atom": 157}, "measured": ["Measured at 120 K: a = 6.954 Å, b = 15.216 Å, c = 7.019 Å and β = 118.59° (Byres et al., CrystEngComm, 2009; COD 7200241). The relaxed volume is 4.8% smaller. In the measured cell, the relaxed fractional coordinates put every atom but H within 0.10 Å of its measured place, and every H within 0.38 Å. A measured place of H is often rough, above all where it was found with X-rays, which hardly see H and put it too near the atom that it is bonded to."], "notes_on_the_results": {"notes": ["DFT reaches this structure both by itself and after a learned potential has taken the relaxation's first steps. No distortion of lower symmetry was looked for, except any that an order of spins or orbitals brings, so the crystal may be unstable against one.", "The strongest bonds, judged by their lengths, form separate C₇H₅O₄, C₅H₆N₅ and H₂O groups, and the shortest contact between those is H–O at 1.64 Å. Between atoms other than H it is O–N at 2.69 Å.", "No moments survive from a start with parallel spins.", "The band gap is indirect, from the zone-boundary point k = (0.5, 0, 0) to the zone-boundary point k = (0, 0, 0.5). The least direct gap lies at the zone-boundary point k = (0, 0, 0.5). Here k is in the reciprocal axes of the conventional cell."]}, "run_times": {"relaxation_and_ground_state": ["The learned potential PET-MAD, first guess at the structure, which DFT may not use (70 atoms): 46 s on 4 vCPUs (Intel Xeon).", "r²SCAN+rVV10 single point, 2 runs (70 atoms, 16 k-points, spin-polarised): 16 to 42 s each on 16 vCPUs.", "r²SCAN+rVV10 relaxation, 5 runs (70 atoms): from 28 s (16 k-points, 2 steps) to 77 s (16 k-points, 14 steps) on 16 vCPUs (Intel Xeon), summing to 4.0 min.", "r²SCAN+rVV10 single point with band energies, 2 runs (70 atoms, 16 k-points): 27 s (bands at 72 k-points) and 31 s (bands at 14 k-points) on 16 vCPUs.", "Together these used 98 vCPU-minutes."]}}